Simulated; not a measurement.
{"formula": "YZrS", "space_group": "P4/nmm", "property": "magnetic ground state among collinear orders", "method": {"name": "r²SCAN", "program": "dft", "known_error": "On metals with no moment on V to Ni or in an f shell in our tests, it told rightly whether a magnet has a net moment or is an antiferromagnet in 4 of 7, gave moments to 7 of 18 that have no magnetic order, and made weak magnets' moments several times too large. Its competing phases and elements may have used any of our builds. Put on one zero, their energies agreed within 0.13 meV per atom in nine of ten, but about one magnetic run in fifty ended in another state."}, "notes": ["The moments are spins alone, and a site's is that within a sphere whose radius is about 0.4 of its atom's shortest bond."], "caution": "Some of these results are doubtful; see the notes after them.", "structure": {"origin_choice": 2, "cell": {"a": 3.896, "c": 8.971}, "sites": [["Y", "2c", 0.25, 0.25, 0.1794], ["Zr", "2c", 0.25, 0.25, 0.566], ["S", "2c", 0.25, 0.25, 0.8644]], "relaxed_in": "r²SCAN", "starting_structure": "a calculated one from the Alexandria database"}, "values": {"magnetic_order": "antiferromagnetic", "kind_of_order_is_decided_in_this_method": true, "net_moment_μB_per_formula_unit": 0.0, "site_moments_μB": {"Zr": [0.32, -0.32]}, "list_of_orders": [{"order": "the ground state's order (spins opposed in half of the Zr–Zr pairs at 2.98 Å)", "energy_meV_per_magnetic_atom": -7.3}, {"order": "parallel spins", "energy_meV_per_magnetic_atom": 0}, {"order": "no moments", "energy_meV_per_magnetic_atom": 3.3}]}, "ground_state": {"method": "r²SCAN", "program": "dft", "energy_above_hull_meV_per_atom": 48}, "notes_on_the_results": {"notes": ["By their coarse meshes of k-points, the list's energies can be several meV off.", "Spins are opposed in half of the Zr–Zr pairs at 3.00 Å and in all at 3.90 Å. The spins form alternating (110) layers, 2.8 Å apart. DFT often gives a metal weak moments that the real one lacks, so this one's may not be real.", "This is the lowest state found from seven collinear starts. The list's distances and energies, per Zr, are from rougher runs with fewer k-points, on the structure relaxed from parallel spins. With the two compared states relaxed and with the full k-points, this state lies 9.2 meV per Zr below parallel spins.", "In its magnetic order, a distortion strains the crystal by up to 0.3%, which is averaged out in the structure that is given."]}}